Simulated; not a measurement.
{"formula": "MgCdS2", "space_group": "P3m1", "property": "infrared spectrum", "method": {"name": "r²SCAN, from the harmonic vibrations at Γ and the Born charges", "program": "dft", "known_error": "In our tests of r²SCAN on 200 measured infrared and Raman lines of 41 crystals, half of the frequencies were within 1.6% and nine in ten within 7%, soft ones worst, but no intensity was compared with a measurement."}, "notes": ["By symmetry, the optical modes are 3A1 + 3E, seen in both Raman and infrared spectra.", "Only a few kinds of bond are examined in naming a mode's motion, so it may also stretch others.", "The lines are at their harmonic, transverse frequencies. Stability away from Γ wasn't calculated. Intensities are areas, averaged over directions and for a mole of the formula as it's written. A relative one has the largest as 100. Brackets give the direction of the field that is absorbed. Only the main shares of the kinetic energy are given.", "The remaining notes are on the crystal's structure and ground state.", "The gap in r²SCAN is typically 20 to 30% too narrow, by our tests."], "structure": {"cell": {"a": 4.093, "c": 6.627}, "sites": [["Mg", "1a", 0, 0, 0], ["Cd", "1b", "1/3", "2/3", 0.4938], ["S", "1a", 0, 0, 0.6296], ["S", "1b", "1/3", "2/3", 0.1094]], "relaxed_in": "r²SCAN", "starting_structure": "a calculated one from the Open Quantum Materials Database"}, "values": {"infrared_active_lines": 6, "strongest_line_cm-1": 325, "its_intensity_km_per_mol": 497, "total_intensity_km_per_mol": 1320, "highest_polar_longitudinal_frequency_cm-1": 389, "lines": [{"frequency_cm-1": 65, "symmetry": "E (⊥ c)", "relative_intensity": 0, "raman_active": true, "kinetic_energy": "S 43%, Mg 32%, Cd 25%"}, {"frequency_cm-1": 188, "symmetry": "A1 (∥ c)", "relative_intensity": 11, "raman_active": true, "kinetic_energy": "Cd 42%, S 39%, Mg 19%", "motion": "stretches Cd–S"}, {"frequency_cm-1": 245, "symmetry": "E (⊥ c)", "relative_intensity": 69, "raman_active": true, "kinetic_energy": "S 81%, Cd 19%", "motion": "stretches Cd–S"}, {"frequency_cm-1": 281, "symmetry": "A1 (∥ c)", "relative_intensity": 34, "raman_active": true, "kinetic_energy": "S 82%, Mg 17%", "motion": "stretches Cd–S"}, {"frequency_cm-1": 325, "symmetry": "E (⊥ c)", "relative_intensity": 100, "raman_active": true, "kinetic_energy": "Mg 56%, S 44%", "motion": "stretches Mg–S"}, {"frequency_cm-1": 329, "symmetry": "A1 (∥ c)", "relative_intensity": 50, "raman_active": true, "kinetic_energy": "Mg 52%, S 48%", "motion": "stretches Mg–S"}]}, "ground_state": {"method": "r²SCAN", "program": "dft", "energy_above_hull_meV_per_atom": 16, "magnetic_order": "none"}, "notes_on_the_results": {"notes": ["The Born charges, as means over directions and each element's atoms, are 1.96 for Mg, 2.08 for Cd and −2.02 for S."]}, "run_times": {"this_property": ["r²SCAN DFPT Γ-point phonons, permittivity and Born charges with their ground state (4 atoms, 196 k-points, further k-points of its own for the field's response): 1.9 min on 4 vCPUs (Intel Xeon)."]}}